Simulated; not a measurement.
{"formula": "Na2BaSnTe4", "space_group": "I-42m", "property": "Mössbauer parameters", "of": {"nucleus": "119Sn"}, "method": {"name": "r²SCAN+rVV10", "program": "dft", "known_error": "In our tests its isomer shifts missed 27 measured ones by 0.12 mm/s on average, and its splittings were typically a quarter off, and too large for tin(II)."}, "notes": ["The parameters are for atoms at rest. Velocities are for the γ ray of 23.87 keV. The splitting has the sign of eQVzz, for the excited level's tabulated quadrupole moment Q of −132 mb (Stone, IAEA, INDC(NDS)-0833, 2021).", "The isomer shift is against CaSnO₃ or SnO₂, from the density at the nucleus by a straight line that is fitted to the measured shifts of 27 sites. How well it ranks similar crystals hasn't been tested.", "Spin–orbit coupling is left out, which can move the gradients at and beside Sn and Te. In our tests it moved some heavy elements' by next to nothing, and Bi's in Bi₂Se₃ by over half.", "The remaining notes are on the crystal's structure and ground state.", "Without spin–orbit coupling, a narrow gap in r²SCAN+rVV10 of a compound of Sb, Te, Hg or Tl can be too wide as well as too narrow."], "structure": {"cell": {"a": 7.946, "c": 8.451}, "sites": [["Na", "4c", 0, 0.5, 0], ["Ba", "2a", 0, 0, 0], ["Sn", "2b", 0, 0, 0.5], ["Te", "8i", 0.205, 0.205, 0.3189]], "relaxed_in": "r²SCAN+rVV10", "starting_structure": "a calculated one, made by putting other elements into a structure from the Materials Project or the Crystallography Open Database and relaxing it with the learned potential PET-OMat"}, "values": {"sites": {"Sn": {"isomer_shift_mm_per_s": 1.8, "quadrupole_splitting_mm_per_s": -0.13, "Vzz_1e21_V_per_m2": 1.54, "asymmetry": 0, "Vzz_axis": "along c"}}}, "ground_state": {"method": "r²SCAN+rVV10", "program": "dft", "energy_above_hull_meV_per_atom": 0, "magnetic_order": "none"}, "notes_on_the_results": {"notes": ["By Löwdin's projections, Sn's valence shell holds 1.35 s and 2.31 p electrons, of which the p orbital along the axis of Vzz holds 0.75 electrons, and the two across it 0.78 each on average. These counts move charge from anions to cations, so they compare only between sites with like neighbours, and to about 0.03 electron. In our tests an imbalance of under 0.2 electron followed the gradient poorly. In a few test crystals an s electron was worth about +3.6 mm/s of shift, and a p electron −0.4."]}, "run_times": {"this_property": ["r²SCAN+rVV10 single point with electric field gradients (8 atoms, 192 k-points): 23 s on 4 vCPUs (Intel Xeon).", "r²SCAN+rVV10 single point (8 atoms, 192 k-points): 31 s on 4 vCPUs (Intel Xeon).", "Together these used 3.6 vCPU-minutes."]}}